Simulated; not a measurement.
{"formula": "Tl2CoNp3O12", "space_group": "P-1", "property": "relaxed structure and formation energy", "method": {"name": "r²SCAN+U (U = 2.3 eV on Co and 1 eV on Np)", "program": "dft", "known_error": "On 18 oxides and halides of Np and Pu in our tests, each left out of the fit of its elements' energies, it missed measured formation enthalpies by 0.04 eV per atom on average, but, partly against estimated enthalpies, it put some halides 0.05 to 0.27 too low."}, "notes": ["A learned potential took the relaxation's first steps, and DFT finished it. No distortion of lower symmetry was looked for, except any that an order of spins or orbitals brings, so the crystal may be unstable against one.", "The values with spin–orbit coupling rest on a further run, with no atom moved and the spins started along c. All the others leave it out.", "The hull is built from a list of measured and predicted phases of these elements, in the same method. Most of those were relaxed by a learned potential and then loosely by DFT, which in a few left the potential's cell as it was.", "The energies of the metals with a U, and of O₂, F₂ and Cl₂, each have a shift that is fitted to measured formation enthalpies.", "A label such as Np1 counts that element's sites, in the structure's order.", "The formation energy is relative to hcp Tl, Co's fitted energy, Np's fitted energy and O₂'s fitted energy.", "Our list of phases has no other structure of this formula, so none was compared.", "The moments on neptunium are the spins alone, without the orbital moment, which opposes the spin and is usually as large or larger. The real moments on neptunium, and their order, may be quite different, or they may vanish.", "Neptunium has no stable isotope, so this crystal is radioactive.", "The formation energy isn't corrected for spin–orbit coupling.", "In our tests on oxides, the gap in r²SCAN with a U missed measured ones by 0.5 eV on average, and was about as often too wide as too narrow.", "With spin–orbit coupling a gap in r²SCAN+U is usually too narrow, so it needn't be nearer the real one than the gap without.", "r²SCAN+U can choose the wrong magnetic order, or give one to a crystal that really has none.", "With a U, an order of the d orbitals can distort a crystal far more than it really does."], "caution": "Some of these results are doubtful; see the notes after them.", "structure": {"cell": {"a": 7.399, "b": 7.47, "c": 7.48, "alpha": 64.07, "beta": 64.21, "gamma": 63.72}, "sites": [["Tl", "2i", 0.4906, 0.678, 0.7118], ["Co", "1a", 0, 0, 0], ["Np", "1b", 0, 0, 0.5], ["Np", "1c", 0, 0.5, 0], ["Np", "1d", 0.5, 0, 0], ["O", "2i", 0.0551, 0.6887, 0.0559], ["O", "2i", 0.0662, 0.0547, 0.6805], ["O", "2i", 0.0779, 0.7062, 0.6568], ["O", "2i", 0.2842, 0.9349, 0.9496], ["O", "2i", 0.3182, 0.3322, 0.9437], ["O", "2i", 0.3447, 0.9505, 0.2953]], "relaxed_in": "r²SCAN+U (U = 2.3 eV on Co and 1 eV on Np)", "before_relaxation": {"source": "a calculated one from the Alexandria database", "left_out_as_compressed": true, "compared_with": "the relaxed cell, which is over 3% larger"}}, "values": {"formation_energy_eV_per_atom": -2.19, "energy_above_hull_meV_per_atom": 108, "band_gap_eV": 1.37, "gap_is_direct": false, "least_direct_gap_eV": 1.4, "density_g_per_cm3": 7.16, "volume_Å3_per_atom": 17.67, "magnetic_order": "ferromagnetic", "kind_of_order_is_decided_in_this_method": false, "net_moment_μB_per_formula_unit": 6.0, "band_gap_with_spin_orbit_eV": 1.0, "dimensions_of_bonding": 3, "is_polar": false, "nearest_neighbours_Å": {"Co–O": 1.83, "Np–O": 1.86, "Tl–O": 2.68}, "neighbours": {"Tl": "6 O at 2.68 to 3.23 Å [2 more O at 3.40 to 3.46 Å]", "Co": "6 O (2 at 1.83, 2 at 2.05 and 2 at 2.10 Å) [CoO₆ octahedron, uneven bonds]", "Np1": "6 O (2 at 1.86, 2 at 1.93 and 2 at 2.29 Å) [NpO₆ octahedron, uneven bonds]", "Np2 and Np3": "6 O at 1.87 to 2.31 Å [NpO₆ octahedron, uneven bonds, angles 86 to 94°]", "O1 and O2": "1 Np at 1.86 to 1.87 Å, 1 Co at 2.05 to 2.10 Å and 1 Tl at 3.12 to 3.17 Å", "O3": "2 Np at 1.93 and 2.31 Å (138° apart) and 1 Tl at 3.16 Å", "O4": "1 Co at 1.83 Å, 1 Np at 2.07 Å and 1 Tl at 2.68 Å", "O5": "2 Np at 2.07 and 2.18 Å (135° apart) and 1 Tl at 2.90 Å", "O6": "2 Np at 1.95 and 2.29 Å (138° apart)"}, "shortest_distances_of_other_pairs_Å": {"Tl–Co": 3.69, "Co–Np": 3.7, "Tl–Np": 3.81, "Np–Np": 3.92, "Tl–Tl": 3.98}, "lowest_mixture_of_other_formulas": [{"formula": "Np2O5", "space_group": "C2/c", "share_of_atoms": 0.518, "formation_energy_eV_per_atom": -3.232, "structure_is_from": "the Materials Project"}, {"formula": "Tl2O3", "space_group": "Ia-3", "share_of_atoms": 0.278, "formation_energy_eV_per_atom": -0.872, "structure_is_from": "the Materials Project"}, {"formula": "Co3O4", "space_group": "Fd-3m", "share_of_atoms": 0.13, "formation_energy_eV_per_atom": -1.309, "structure_is_from": "the Materials Project"}, {"formula": "NpO3", "space_group": "I4/mcm", "share_of_atoms": 0.074, "formation_energy_eV_per_atom": -2.846, "structure_is_by_analogy": true}], "energy_above_that_mixture_meV_per_atom": 108}, "notes_on_the_results": {"notes": ["The crystal's relaxation moved far from the starting structure.", "The crystal's relaxation began in space group R-3m with 18 atoms in the primitive cell, and didn't keep that symmetry.", "Through its 6 O, Tl shares faces with 1 Co and 2 Np, and corners with 3 Np. Through its 6 O, Co shares faces with 2 Tl, and corners with 6 Np. Through their 6 O, Np1 and Np2 each share faces with 2 Tl, and corners with 2 Co and 4 Np (Np–O–Np 135 to 138°). Through its 6 O, Np3 shares corners with 6 Tl, 2 Co and 4 Np (Np–O–Np 135 to 138°).", "Occupations of the d and f shells' natural orbitals, out of 1 for each spin, with U = 2.3 eV on Co and 1 eV on Np: Co, majority 1.00 × 2, 0.99 × 2, 0.97 and minority 0.99, 0.37, 0.23, 0.18, 0.16; Np3, majority 1.00, 0.46, 0.38, 0.27, 0.16, 0.14, 0.11 and minority 0.36, 0.22, 0.20, 0.14, 0.12, 0.09, 0.00; Np1, majority 0.55, 0.45, 0.25, 0.23, 0.20 × 2, 0.00 and minority 0.51, 0.45, 0.25, 0.22, 0.20, 0.17, 0.00; Np2, majority 1.00, 0.55, 0.35, 0.22, 0.16 × 2, 0.09 and minority 0.42, 0.26, 0.19, 0.13 × 2, 0.09, 0.00. These 5f orbitals are found without spin–orbit coupling, which would mix them, so the real states are combinations of them.", "The electrons with a U may settle in several states, and this is the lowest that a search found in this cell. The orbitals with a U have less symmetry than the starting structure, and the atoms were free to follow.", "The band gap runs from the top of the valence bands at Γ in the minority spin to the bottom of the conduction bands at the zone-boundary point k = (0.5, 0, 0) in the other. The least direct gap within one spin lies at Γ. Here k is in the reciprocal axes of the conventional cell."]}, "run_times": {"relaxation_and_ground_state": ["The learned potential PET-OMat, first guess at the structure, which DFT may not use (18 atoms): 7 s on 4 vCPUs (AMD EPYC).", "r²SCAN+U single point, 8 runs (18 atoms): from 28 s to 4.3 min (both of those: 50 k-points, spin-polarised) on 4 vCPUs (AMD EPYC), summing to 20 min.", "r²SCAN+U single point, 41 runs: from 18 s (18 atoms, 3×3×3 k-mesh, spin-polarised, light settings) to 5.3 min (36 atoms, 18 k-points, spin-polarised, light settings) on 16 vCPUs, summing to 48 min.", "r²SCAN+U search for the lowest filling of the orbitals, 4 runs (18 atoms, spin-polarised, light settings): from 18 s (12 k-points) to 5.9 min (2×2×2 k-mesh) on 4 vCPUs (AMD EPYC), summing to 16 min.", "r²SCAN+U single point, with its SCF unconverged (18 atoms, 50 k-points, spin-polarised): 3.0 min on 4 vCPUs (AMD EPYC).", "r²SCAN+U relaxation, 10 runs (spin-polarised): from 84 s (18 atoms, 5×5×5 k-mesh, 2 steps) to 24 min (18 atoms, 3×3×3 k-mesh, 21 steps) on 16 vCPUs, summing to 93 min.", "r²SCAN+U relaxation, with its SCF unconverged, 2 runs (18 atoms, 3×3×3 k-mesh, spin-polarised): 50 s to 1.7 min each on 16 vCPUs.", "r²SCAN+U single point with band energies, 3 runs (18 atoms, spin-polarised): from 32 s (3×3×3 k-mesh, bands at 17 k-points) to 2.3 min (5×5×5 k-mesh, bands at 157 k-points) on 16 vCPUs (Intel Xeon), summing to 4.6 min.", "r²SCAN+U+SOC single point with band energies, 2 runs (18 atoms, 3×3×3 k-mesh): 2.4 min (bands at 17 k-points) and 13 min (with a search for the band edges over many further k-points) on 16 vCPUs (Intel Xeon).", "Together these used 46 vCPU-hours."]}}